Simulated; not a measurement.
{"formula": "BaZrO3", "space_group": "Pm-3m", "property": "relaxed structure and ground state", "method": {"name": "LDA", "program": "dft", "in_general": "The crystal is relaxed with density functional theory in a plane-wave PAW code, using LDA, the local density approximation, with spin. DFT starts from a learned potential's guess (PET-MAD or PET-OMat) where that lies near the starting structure, and from the starting structure too where the guess goes far. A few collinear magnetic orders are tried wherever a moment survives, and the relaxation keeps the starting symmetry unless such an order lowers it. All this is at 0 K, for perfectly ordered crystals, without zero-point energy, spin–orbit coupling, a Hubbard U or long-range dispersion forces.", "caveats": ["Its PAW files were made for PBE, and in tests two programs' LDA formation energies typically differed by 0.01 eV per atom, and by 0.02 in oxides."]}, "structure": {"cell": {"a": 4.147}, "sites": [["Ba", "1a", 0, 0, 0], ["Zr", "1b", 0.5, 0.5, 0.5], ["O", "3c", 0, 0.5, 0.5]], "relaxed_in": "LDA", "starting_structure": "a measured one from the Crystallography Open Database", "before_relaxation": {"space_group": "Pm-3m", "cell": {"a": 4.191}, "sites": [["Ba", "1a", 0, 0, 0], ["Zr", "1b", 0.5, 0.5, 0.5], ["O", "3c", 0, 0.5, 0.5]]}}, "values": {"volume_Å3_per_atom": 14.27, "density_g_per_cm3": 6.44, "formation_energy_eV_per_atom": -3.654, "band_gap_eV": 3.2, "least_direct_gap_eV": 3.35, "magnetic_order": "none"}, "measured": ["Measured at an unlisted temperature: a = 4.191 Å (Levin et al., Journal of Solid State Chemistry 175, 170, 2003; COD 1532743). The relaxed volume is 3.1% smaller."], "notes_on_the_results": {"notes": ["Relaxed BaZrO₃: space group Pm-3m, 5 atoms in the primitive cell, 14.27 Å³ per atom, 6.44 g/cm³", "Neighbours: Ba has 12 O at 2.93 Å [BaO₁₂ cuboctahedron]. Zr has 6 O at 2.07 Å [ZrO₆ octahedron]. O has 2 Zr at 2.07 Å (180° apart) and 4 Ba at 2.93 Å. The shortest Ba–Zr distance is 3.59 Å.", "Formation energy: −3.654 eV per atom, from bcc Ba (space group Im-3m), ω-Zr (space group P6/mmm; LDA puts this form 15 meV per atom lower than hcp Zr) and O₂ molecules.", "Magnetism: no moments survive from a start with parallel spins.", "Band gap (LDA): 3.20 eV, indirect, from R to Γ. The least direct gap is 3.35 eV, at Γ."]}, "run_times": {"this_calculation": ["LDA single point, 2 runs (5 atoms): 5 s (9×9×9 k-mesh) and 7 s (128 k-points, spin-polarised) on 4 vCPUs (Intel Xeon).", "LDA relaxation (5 atoms, 128 k-points, 4 steps): 15 s on 4 vCPUs (Intel Xeon).", "LDA single point with band energies, 2 runs (5 atoms, 128 k-points): 1 s (bands at 4 k-points) and 5 s (bands at 49 k-points) on 4 vCPUs (Intel Xeon).", "Together these used 2.2 vCPU-minutes."]}}